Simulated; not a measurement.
{"material": "amorphous SiO₂/largely crystalline HfO₂ with an oxide layer of 75% Ca and 25% Sn", "family": "dipole layers between amorphous silica and largely crystalline hafnia", "design": {"dopant": "Sn", "codopant": "Ca", "share": 75}, "added_cations_1e14_per_cm2": {"Ca": 5.44, "Sn": 1.81}, "method": "Learned potentials made this structure. NEP89 quenched the two films, and PET-MAD relaxed them, and then, with every mass set to 25 u, melted the middle of the stack at 5000 K, held it at 3200 K for 4.5 ps, cooled it to 1400 K in 9 ps and then to 100 K, and relaxed it. r²SCAN at 500 eV (PAW, Γ point, dipole correction) then relaxed it for up to 12 steps, towards 0.12 eV/Å. Atoms tagged 0 stayed where the potentials put them, and those tagged 2 moved as one body. The undoped stacks' and crystalline oxides' values were calculated beforehand in the DFT code, with the same PAW files. A threshold shift is the vacuum step of a blank, which is the same stack with a layer of HfO₂, less this stack's.", "check_against_measurements": "This method missed its check: for six elements, differences between mean shifts were 0.32 V off, where 0.25 was allowed and predicting no change gives 0.44. That supports a large change's direction, and not its size. The other quantities are unchecked. No measured shift was compared for Ca. No measured shift was compared for Sn.", "limits": "There is no silicon channel, gate metal or fixed charge, and the layer was put at the interface by hand. The potentials have no explicit long-range electrostatics. PET-MAD's energies favour large dipoles more than r²SCAN's do, so it probably exaggerates differences between layers. The slab's free faces can set its gap. The melt's height is fixed by an assumed volume for each oxide, which the added thickness mostly repeats.", "note": "This is one small glass. Its step scatters from glass to glass by 0.6 to 1.2 V, depending on the layer, so only the mean of many is a prediction. A state's shares are as the DFT code divides it among the atoms, and another division would give other shares.", "zero_of_the_shifts": "The blank only adds HfO₂ to HfO₂, which should shift nothing, yet its vacuum step lies 0.26 ± 0.05 V from that of the stack with no layer, for an unknown cause. So the zero of these shifts is unsure by about that much, and those from the blank were mostly more negative than the measured ones.", "threshold_shift_of_all_cells_V": {"mean": -0.666, "standard_error": 0.08, "cells": 123, "mean_from_the_stack_with_no_layer": -0.394}, "r2SCAN": {"vacuum_step_hafnia_less_silica_eV": -0.124, "slab_gap_eV": 1.236, "highest_filled_state_shares": {"Si": 0.01, "O": 0.93, "Hf": 0.06, "Ca": 0.0, "Sn": 0.0}, "lowest_empty_state_shares": {"Si": 0.03, "O": 0.55, "Hf": 0.01, "Ca": 0.01, "Sn": 0.39}, "threshold_shift_V": -1.124, "largest_force_left_eV_per_angstrom": 0.094, "dopants": {"Ca": {"effective_coordination_number": 5.19, "oxygen_bond_angstrom": 2.352, "share_of_its_oxygens_on_Si": 0.56, "share_of_its_oxygens_on_Hf": 0.67}, "Sn": {"effective_coordination_number": 3.81, "oxygen_bond_angstrom": 1.966, "share_of_its_oxygens_on_Si": 0.62, "share_of_its_oxygens_on_Hf": 0.38}}, "Si_O_Si_bridges": 40, "oxygens_on_one_Si": 16, "O_O_bonds": 0}, "structure_from_the_learned_potentials": {"cell_angstrom": [10.5, 10.5, 29.0], "elements": "Si O O O O O O Si O Si O O Si O Si Si O O O O O O O Si O Si Si Si O Si O O Si O Si O O O Si Si O O O O O O Si Si O O O O O O Si Si O O O O O Si Si O O O O Si O Si O Si Hf O O Hf O O Hf Hf Hf O O Hf O O Hf O O O O O O Hf Hf O O Hf O O O O O O O O Hf O O Hf O O Hf Hf O O Hf O O O O O O Hf O Hf O O O Hf O O O Hf Hf Hf Hf O O O O O Hf Hf O O O O Ca O O Sn O Ca Ca O Ca Ca Sn O O Ca", "tags": "111010101010111010011001010101100011111010010110000111001101001101000001211112221112221121212212111211121112221221221211222121111212212121212222111111111111111111", "positions_angstrom": [[7.601, 2.162, 10.882], [5.44, 0.848, 14.069], [1.648, 9.163, 14.25], [4.388, 4.452, 6.239], [4.268, 8.284, 14.228], [7.135, 4.186, 6.172], [0.04, 5.855, 12.926], [8.097, 5.47, 6.547], [7.392, 1.865, 12.424], [2.338, 1.19, 5.983], [6.464, 1.386, 9.969], [5.652, 2.505, 7.616], [5.773, 7.507, 9.796], [6.414, 6.1, 10.324], [5.194, 4.156, 15.219], [0.326, 8.301, 8.608], [8.889, 6.124, 10.764], [5.387, 7.601, 8.216], [7.51, 8.94, 7.15], [10.226, 3.817, 11.394], [4.359, 7.91, 10.487], [2.685, 3.723, 7.951], [7.8, 0.941, 7.74], [9.43, 5.126, 12.002], [9.202, 10.196, 5.594], [10.485, 2.414, 10.642], [0.176, 9.542, 5.926], [2.758, 8.007, 13.793], [9.549, 5.746, 5.846], [4.084, 1.67, 14.038], [2.418, 7.803, 12.159], [5.148, 8.707, 5.955], [6.307, 1.23, 8.388], [0.181, 9.492, 7.54], [2.67, 1.106, 11.22], [4.304, 4.454, 16.535], [9.625, 8.359, 9.681], [7.094, 8.402, 10.167], [7.302, 5.036, 9.388], [5.132, 10.328, 6.211], [0.364, 0.674, 15.887], [1.743, 5.409, 6.011], [5.978, 4.854, 8.453], [8.209, 6.822, 15.024], [0.517, 6.892, 7.818], [3.212, 1.915, 9.924], [2.838, 8.469, 10.742], [0.481, 6.482, 6.244], [0.49, 7.967, 5.458], [2.345, 2.781, 5.526], [3.814, 0.568, 5.666], [8.568, 8.256, 12.304], [1.735, 8.336, 9.539], [7.586, 3.709, 10.278], [2.765, 4.144, 6.381], [6.256, 7.944, 6.886], [9.103, 1.626, 10.462], [2.959, 10.068, 10.994], [8.501, 5.274, 8.123], [3.28, 1.596, 12.602], [6.557, 0.323, 5.548], [7.849, 10.387, 6.479], [7.443, 9.873, 16.583], [1.051, 1.431, 11.482], [1.267, 0.123, 5.354], [0.788, 2.665, 9.281], [5.297, 0.058, 7.837], [2.272, 2.344, 8.696], [1.971, 1.234, 7.567], [5.749, 4.013, 7.062], [7.004, 6.656, 6.267], [8.534, 7.812, 10.784], [9.992, 2.262, 23.211], [6.872, 0.857, 16.425], [2.025, 3.888, 19.996], [0.904, 5.826, 19.485], [0.718, 9.57, 18.39], [3.594, 4.011, 23.638], [2.151, 7.51, 22.116], [4.742, 5.76, 23.204], [3.168, 3.758, 18.19], [6.14, 9.002, 17.096], [10.012, 7.232, 19.2], [9.99, 5.762, 23.22], [5.992, 5.76, 21.619], [6.034, 0.509, 23.585], [0.512, 2.21, 19.469], [9.798, 0.652, 20.056], [8.842, 7.513, 23.646], [6.856, 2.701, 17.952], [8.845, 0.518, 23.646], [2.026, 0.638, 20.026], [8.843, 4.01, 23.641], [4.74, 9.257, 23.21], [10.477, 2.648, 16.196], [0.741, 9.255, 21.634], [8.186, 4.686, 12.923], [8.35, 3.866, 18.31], [7.245, 3.985, 20.081], [0.785, 4.013, 23.584], [7.293, 7.59, 20.022], [9.548, 2.213, 17.96], [10.068, 4.22, 19.431], [3.269, 9.258, 21.822], [2.308, 6.6, 14.552], [2.94, 9.027, 17.224], [2.588, 9.334, 19.275], [8.521, 2.263, 21.822], [0.785, 0.512, 23.584], [7.407, 7.512, 22.113], [6.876, 0.439, 19.91], [3.593, 7.51, 23.637], [9.992, 9.261, 23.221], [6.028, 5.808, 19.484], [8.52, 9.264, 21.835], [3.266, 5.76, 21.821], [7.395, 1.363, 14.46], [0.748, 2.261, 21.629], [4.743, 4.242, 19.442], [4.422, 10.047, 19.201], [0.74, 5.765, 21.632], [3.272, 2.259, 21.828], [6.034, 4.017, 23.585], [5.795, 2.286, 19.457], [3.594, 0.508, 23.641], [6.102, 9.086, 19.245], [9.164, 2.176, 14.686], [1.159, 3.449, 14.744], [4.909, 7.307, 18.862], [7.408, 0.513, 22.118], [2.129, 7.516, 20.047], [8.519, 5.763, 21.831], [6.033, 7.506, 23.58], [9.62, 9.329, 19.526], [7.405, 4.013, 22.112], [1.156, 9.442, 16.349], [4.74, 2.26, 23.217], [1.539, 2.623, 17.693], [5.994, 2.266, 21.634], [9.168, 4.399, 16.383], [0.784, 7.512, 23.594], [5.994, 9.256, 21.627], [2.156, 4.01, 22.112], [2.157, 0.509, 22.114], [3.086, 1.093, 15.142], [7.918, 9.674, 15.013], [4.23, 2.011, 18.251], [4.296, 3.297, 14.17], [4.515, 0.297, 16.764], [5.838, 5.576, 14.744], [8.438, 9.411, 17.841], [7.887, 4.897, 14.864], [7.267, 5.592, 17.942], [1.166, 1.141, 13.886], [3.737, 6.836, 16.697], [2.165, 5.601, 17.938], [9.999, 7.804, 13.999], [8.839, 7.064, 17.218], [1.884, 4.857, 13.438], [0.022, 7.955, 16.149], [6.639, 3.276, 15.192], [6.527, 7.959, 13.982]]}, "structure_after_r2SCAN": {"cell_angstrom": [10.5, 10.5, 29.0], "elements": "Si O O O O O O Si O Si O O Si O Si Si O O O O O O O Si O Si Si Si O Si O O Si O Si O O O Si Si O O O O O O Si Si O O O O O O Si Si O O O O O Si Si O O O O Si O Si O Si Hf O O Hf O O Hf Hf Hf O O Hf O O Hf O O O O O O Hf Hf O O Hf O O O O O O O O Hf O O Hf O O Hf Hf O O Hf O O O O O O Hf O Hf O O O Hf O O O Hf Hf Hf Hf O O O O O Hf Hf O O O O Ca O O Sn O Ca Ca O Ca Ca Sn O O Ca", "tags": "111010101010111010011001010101100011111010010110000111001101001101000001211112221112221121212212111211121112221221221211222121111212212121212222111111111111111111", "positions_angstrom": [[7.602, 2.26, 10.874], [5.312, 1.499, 14.274], [1.671, 9.479, 14.144], [4.388, 4.452, 6.239], [4.354, 8.87, 13.904], [7.135, 4.186, 6.172], [0.354, 6.061, 12.973], [8.097, 5.47, 6.547], [7.27, 2.038, 12.401], [2.338, 1.19, 5.983], [6.508, 1.438, 9.96], [5.652, 2.505, 7.616], [5.81, 7.558, 9.785], [6.54, 6.167, 10.282], [5.122, 4.69, 15.0], [0.326, 8.301, 8.608], [9.113, 6.338, 10.92], [5.387, 7.601, 8.216], [7.51, 8.94, 7.15], [10.4, 3.966, 11.43], [4.384, 7.953, 10.478], [2.685, 3.723, 7.951], [7.8, 0.941, 7.74], [9.667, 5.298, 12.07], [9.202, 10.196, 5.594], [10.535, 2.531, 10.674], [0.176, 9.542, 5.926], [2.858, 8.455, 13.647], [9.549, 5.746, 5.846], [3.927, 2.203, 14.002], [2.409, 7.945, 12.128], [5.148, 8.707, 5.955], [6.307, 1.23, 8.388], [0.181, 9.492, 7.54], [2.716, 1.199, 11.215], [4.204, 4.968, 16.293], [9.631, 8.46, 9.66], [7.106, 8.477, 10.15], [7.303, 5.048, 9.335], [5.132, 10.328, 6.211], [0.314, 0.929, 15.855], [1.743, 5.409, 6.011], [5.978, 4.854, 8.453], [8.228, 7.24, 14.924], [0.517, 6.892, 7.818], [3.252, 1.957, 9.893], [2.874, 8.563, 10.692], [0.481, 6.482, 6.244], [0.49, 7.967, 5.458], [2.345, 2.781, 5.526], [3.814, 0.568, 5.666], [8.547, 8.546, 12.262], [1.759, 8.396, 9.513], [7.646, 3.794, 10.279], [2.765, 4.144, 6.381], [6.256, 7.944, 6.886], [9.14, 1.753, 10.584], [3.019, 10.156, 11.013], [8.501, 5.274, 8.123], [3.327, 1.861, 12.519], [6.557, 0.323, 5.548], [7.849, 10.387, 6.479], [7.461, 10.299, 16.512], [1.093, 1.503, 11.47], [1.267, 0.123, 5.354], [0.79, 2.702, 9.277], [5.297, 0.058, 7.837], [2.272, 2.344, 8.696], [1.971, 1.234, 7.567], [5.749, 4.013, 7.062], [7.004, 6.656, 6.267], [8.568, 7.951, 10.792], [10.013, 2.784, 23.071], [6.924, 1.298, 16.402], [2.068, 4.387, 19.836], [0.931, 6.331, 19.356], [0.75, 9.949, 18.329], [3.615, 4.533, 23.498], [2.173, 8.031, 21.976], [4.764, 6.281, 23.064], [3.154, 4.242, 18.07], [6.168, 9.423, 17.011], [10.022, 7.684, 19.066], [10.012, 6.283, 23.08], [6.013, 6.282, 21.479], [6.055, 1.031, 23.445], [0.528, 2.681, 19.395], [9.831, 1.113, 19.932], [8.864, 8.034, 23.506], [6.881, 3.24, 17.805], [8.867, 1.04, 23.506], [2.039, 1.16, 19.87], [8.865, 4.532, 23.501], [4.762, 9.779, 23.07], [10.387, 2.879, 16.219], [0.763, 9.776, 21.494], [8.46, 4.894, 13.027], [8.374, 4.394, 18.206], [7.258, 4.526, 19.93], [0.806, 4.535, 23.444], [7.37, 8.127, 19.862], [9.483, 2.632, 17.916], [10.103, 4.703, 19.288], [3.291, 9.78, 21.682], [2.694, 7.012, 14.569], [2.981, 9.474, 17.107], [2.63, 9.847, 19.202], [8.542, 2.784, 21.682], [0.807, 1.033, 23.444], [7.428, 8.033, 21.973], [6.912, 0.97, 19.754], [3.615, 8.031, 23.497], [10.014, 9.783, 23.081], [6.081, 6.334, 19.383], [8.542, 9.785, 21.695], [3.287, 6.282, 21.681], [7.354, 1.782, 14.438], [0.77, 2.782, 21.489], [4.768, 4.812, 19.21], [4.444, 10.589, 19.007], [0.761, 6.286, 21.492], [3.294, 2.78, 21.688], [6.056, 4.538, 23.445], [5.819, 2.82, 19.301], [3.616, 1.029, 23.501], [6.12, 9.643, 19.199], [9.182, 2.44, 14.59], [1.103, 3.7, 14.623], [4.922, 7.838, 18.851], [7.43, 1.034, 21.978], [2.156, 8.005, 19.895], [8.54, 6.284, 21.691], [6.055, 8.028, 23.44], [9.622, 9.778, 19.508], [7.426, 4.535, 21.972], [1.141, 9.725, 16.362], [4.762, 2.782, 23.077], [1.493, 3.092, 17.548], [6.016, 2.788, 21.494], [9.198, 4.743, 16.233], [0.806, 8.034, 23.454], [6.016, 9.778, 21.487], [2.177, 4.531, 21.972], [2.179, 1.03, 21.974], [2.902, 1.66, 15.082], [7.868, 10.094, 14.911], [4.256, 2.541, 18.082], [4.047, 3.912, 13.956], [4.516, 0.801, 16.625], [5.822, 6.065, 14.493], [8.52, 9.875, 17.712], [7.85, 5.339, 14.844], [7.261, 6.082, 17.749], [1.028, 1.369, 13.833], [3.906, 7.371, 16.857], [2.169, 6.083, 17.749], [9.985, 8.226, 13.914], [8.817, 7.587, 17.149], [1.814, 5.359, 14.163], [0.146, 8.145, 16.017], [6.524, 3.762, 15.019], [6.575, 8.387, 13.83]]}, "run_times": ["melt and quench of 2 cells with the learned potential PET-MAD, 64 runs (162 atoms): 1,901 to 6,134 s each on 4 vCPUs (AMD EPYC, Intel Xeon).", "r²SCAN relaxation, 128 runs (162 atoms): 123 to 1,045 s each on 16 vCPUs (AMD EPYC, Intel Xeon).", "HSE06 single point, 4 runs (162 atoms): 644 to 1,051 s each on 16 vCPUs (Intel Xeon)."]}